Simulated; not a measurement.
{"formula": "La6Cu2Al", "space_group": "Immm", "property": "electric field gradients and quadrupole couplings", "method": {"name": "r²SCAN", "program": "dft", "known_error": "In our tests on 74 crystals, 83 quadrupole couplings of various elements lay typically 10% from the measured ones, and within 25% four times in five, though small ones can be far off."}, "notes": ["The gradients are for atoms at rest. Vzz is the tensor's principal value of largest size. A coupling is the size of eQVzz/h, for the isotope's tabulated quadrupole moment Q (Stone, IAEA, INDC(NDS)-0833, 2021). A site's number counts its element's sites in the structure's order."], "structure": {"cell": {"a": 9.611, "b": 10.575, "c": 10.69}, "sites": [["La", "8l", 0, 0.3123, 0.2392], ["La", "8m", 0.193, 0, 0.1691], ["La", "8n", 0.2827, 0.3236, 0], ["Cu", "4g", 0, 0.1689, 0], ["Cu", "4i", 0, 0, 0.3815], ["Al", "2b", 0, 0.5, 0.5], ["Al", "2d", 0.5, 0, 0.5]], "relaxed_in": "r²SCAN", "starting_structure": "a calculated one from the Alexandria database"}, "values": {"sites": {"La1": {"Vzz_1e21_V_per_m2": 11.2, "asymmetry": 0.68, "isotope": "139La", "quadrupole_coupling_size_MHz": 55.7, "highest_NQR_line_MHz": 11.4}, "La2": {"Vzz_1e21_V_per_m2": 4.59, "asymmetry": 0.33, "isotope": "139La", "quadrupole_coupling_size_MHz": 22.9, "highest_NQR_line_MHz": 4.85}, "La3": {"Vzz_1e21_V_per_m2": -9.82, "asymmetry": 0.45, "isotope": "139La", "quadrupole_coupling_size_MHz": 48.9, "highest_NQR_line_MHz": 10.3}, "Cu1": {"Vzz_1e21_V_per_m2": 2.58, "asymmetry": 0.4, "Vzz_axis": "along c", "isotope": "63Cu", "quadrupole_coupling_size_MHz": 13.7, "highest_NQR_line_MHz": 7.05}, "Cu2": {"Vzz_1e21_V_per_m2": -5.25, "asymmetry": 0.76, "Vzz_axis": "along b", "isotope": "63Cu", "quadrupole_coupling_size_MHz": 27.9, "highest_NQR_line_MHz": 15.3}, "Al1": {"Vzz_1e21_V_per_m2": 0.88, "asymmetry": 0.71, "isotope": "27Al", "quadrupole_coupling_size_MHz": 3.13, "highest_NQR_line_MHz": 0.868}, "Al2": {"Vzz_1e21_V_per_m2": -0.22, "asymmetry": 0.04, "isotope": "27Al", "quadrupole_coupling_size_MHz": 0.797, "highest_NQR_line_MHz": 0.239}}}, "ground_state": {"method": "r²SCAN", "program": "dft", "energy_above_hull_meV_per_atom": 47, "magnetic_order": "none"}, "notes_on_the_results": {"notes": ["By Löwdin's projections, Cu1's d orbitals hold 9.67 electrons, and dxy + dx²−y² − (dxz + dyz)/2 − dz² is +0.02, with z along the axis of Vzz; Cu2's d orbitals hold 9.67 electrons, and dxy + dx²−y² − (dxz + dyz)/2 − dz² is −0.01, with z along the axis of Vzz. These counts move charge from anions to cations, so they compare only between sites with like neighbours, and to about 0.03 electron. A positive imbalance makes Vzz more positive, but uneven p orbitals, which aren't counted, often outweigh it.", "At La1, La2, La3, Al1 and Al2, a coarser mesh of k-points may change the gradient by up to a quarter, or by 0.04 × 10²¹ V/m² where it is small."]}, "run_times": {"this_property": ["r²SCAN single point with electric field gradients, 2 runs (18 atoms): 17 s (192 k-points) and 49 s (7×7×7 k-mesh) on 16 vCPUs.", "r²SCAN single point (18 atoms, 192 k-points): 22 s on 16 vCPUs (AMD EPYC).", "Together these used 23 vCPU-minutes."]}}